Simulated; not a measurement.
{"formula": "V6Zn7", "space_group": "R-3m", "property": "relaxed structure and formation energy", "method": {"name": "r²SCAN", "program": "dft", "known_error": "On magnetic metals in our tests, it missed measured formation enthalpies by 0.08 eV per atom and volumes by 2% on average. Its competing phases and elements may have used any of our builds. Put on one zero, their energies agreed within 0.13 meV per atom in nine of ten, but about one magnetic run in fifty ended in another state."}, "notes": ["A learned potential took the relaxation's first steps, and DFT finished it. No distortion of lower symmetry was looked for, except any that an order of spins or orbitals brings, so the crystal may be unstable against one.", "In our tests the cohesive energies of 22 transition metals missed by 0.4 eV per atom on average, and a compound carries its elements' errors in proportion.", "The states at the Fermi level are averaged over about 0.1 eV.", "A label such as V1 counts that element's sites, in the structure's order.", "The formation energy is relative to bcc V and hcp Zn.", "Our list of phases has no other structure of this formula, so none was compared.", "r²SCAN can give a metal moments that are too large, or that the real one lacks, and can choose the wrong order.", "r²SCAN's large moments on V made several metals' volumes over 5% too large in our tests."], "structure": {"cell": {"a": 4.883, "c": 25.958}, "sites": [["V", "6c", 0, 0, 0.1661], ["V", "6c", 0, 0, 0.3533], ["V", "6c", 0, 0, 0.4592], ["Zn", "3a", 0, 0, 0], ["Zn", "18h", 0.1643, 0.8357, 0.7445]], "relaxed_in": "r²SCAN", "before_relaxation": {"source": "a guess, made by putting other elements into another crystal's structure, and relaxing or resizing it with learned potentials", "space_group": "R-3m", "cell": {"a": 4.843, "c": 26.046}, "sites": [["V", "6c", 0, 0, 0.1659], ["V", "6c", 0, 0, 0.351], ["V", "6c", 0, 0, 0.4593], ["Zn", "3a", 0, 0, 0], ["Zn", "18h", 0.1645, 0.8355, 0.7447]]}}, "values": {"formation_energy_eV_per_atom": -0.077, "energy_above_hull_meV_per_atom": 43, "cohesive_energy_eV_per_atom": 3.03, "band_gap_eV": 0.0, "states_at_fermi_level_per_eV_per_atom": 0.52, "unenhanced_sommerfeld_coefficient_mJ_per_K2_per_mol_of_atoms": 1.23, "density_g_per_cm3": 7.09, "volume_Å3_per_atom": 13.74, "magnetic_order": "antiferromagnetic", "kind_of_order_is_decided_in_this_method": true, "net_moment_μB_per_formula_unit": 0.0, "dimensions_of_bonding": 3, "is_polar": false, "nearest_neighbours_Å": {"V–V": 2.12, "Zn–Zn": 2.41, "V–Zn": 2.7}, "neighbours": {"V1": "6 Zn at 2.70 Å and 9 V (3 at 2.82, 3 at 3.01 and 3 at 3.02 Å)", "V2": "4 V (1 at 2.75 and 3 at 3.00 Å) and 12 Zn (9 at 2.87 and 3 at 2.89 Å)", "V3": "8 V (1 at 2.12 and 7 at 2.75 to 3.02 Å) and 6 Zn at 2.74 Å", "Zn1": "6 Zn at 2.48 Å and 6 V at 2.87 Å [icosahedron]", "Zn2": "5 Zn (2 at 2.41 and 3 at 2.48 Å) and 7 V at 2.70 to 2.89 Å [icosahedron]"}, "lowest_mixture_of_other_formulas": [{"formula": "V2Zn3", "space_group": "I4/mmm", "share_of_atoms": 0.897, "formation_energy_eV_per_atom": -0.134, "structure_is_from": "Alexandria"}, {"formula": "V", "share_of_atoms": 0.103}], "energy_above_that_mixture_meV_per_atom": 43}, "notes_on_the_results": {"notes": ["The hull is built from a list of measured and predicted phases of these elements, in the same method. Most of those were relaxed by a learned potential and then loosely by DFT, which in a few left the potential's cell as it was. Where a further search of such a phase's structure and magnetic order ended lower and lowers the hull, that result counts.", "The relaxed crystal is itself among the listed phases, one built by analogy with a form of Ta₆Zn₇."]}, "run_times": {"relaxation_and_ground_state": ["The learned potential PET-OMat, first guess at the structure, which DFT may not use (13 atoms): 7 s on 4 vCPUs (AMD EPYC).", "r²SCAN single point, 3 runs (13 atoms, spin-polarised): from 15 s (50 k-points) to 7.0 min (256 k-points, light settings) on 4 vCPUs (AMD EPYC), summing to 8.6 min.", "r²SCAN relaxation, 4 runs (spin-polarised): from 20 s (13 atoms, 256 k-points, 7 steps) to 90 s (26 atoms, 135 k-points, 6 steps) on 16 vCPUs, summing to 2.7 min.", "r²SCAN single point, 18 runs (13 atoms, 256 k-points, light settings): from 5 s to 1.9 min (spin-polarised) on 4 vCPUs, summing to 15 min.", "r²SCAN single point, 26 runs (spin-polarised): from 10 s (26 atoms, 128 k-points, light settings) to 32 s (13 atoms, 512 k-points) on 16 vCPUs, summing to 8.2 min.", "r²SCAN single point with band energies (26 atoms, 256 k-points, bands at 88 k-points, spin-polarised): 66 s on 16 vCPUs (Intel Xeon).", "Together these used 4.8 vCPU-hours."]}}